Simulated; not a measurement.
{"formula": "LiAg3O2", "space_group": "Ibam", "property": "orbital make-up of the electronic states", "method": {"name": "r²SCAN, with Löwdin's projections of the states", "program": "our DFT code", "known_error": "In our tests on 61 crystals, our DFT code and VASP agreed within 0.05 eV on a centre and 1 point on a share nine times in ten, but another choice of orbitals often changes a share by 10 to 60% of itself, and typically moves a centre by 0.1 eV, or by 0.3 for an early metal's d and 0.7 for a metal's p."}, "notes": ["Our DFT code projects the states on free atoms' orbitals, made orthogonal by Löwdin's method, and our own script averages over energy, so counts and shares are approximate.", "A shell's centre is the mean energy of the middle 80% of its filled states, over all its element's atoms, and its marks are the means around their 10% and 90% points. Its count includes its share of the bonds, so a formally empty shell has one too.", "What a shell has below the lowest energy that is counted, as in the 2s bands of N, O and F, is left out, so its count can be short.", "Energies are from the valence-band top, and states are counted down to −12 eV. A shell may have gaps between its marks, so its centre is a mean and needn't be a level. Weight in a distant band can pull a mark far out, and the centre too.", "The shares of the highest filled and the lowest empty state are means over any states that are degenerate with them. Those within 0.3 eV can differ, since a flatter band nearby can outweigh that state.", "The remaining notes are on the crystal's structure and ground state.", "r²SCAN puts Cu's and Ag's filled d levels too high, so such a compound's gap is typically 0.8 to 1.5 eV too narrow, and can close."], "caution": "Some of these results are doubtful; see the notes after them.", "structure": {"cell": {"a": 5.963, "b": 9.948, "c": 5.657}, "sites": [["Li", "4a", 0, 0, 0.25], ["Ag", "4d", 0.5, 0, 0], ["Ag", "8e", 0.25, 0.25, 0.25], ["O", "8j", 0.1808, 0.0959, 0]], "relaxed_in": "r²SCAN", "starting_structure": "a measured one from the Crystallography Open Database"}, "values": {"filled_shells": {"Ag 4d": {"electrons_per_atom": 9.7, "centre_eV": -3.7, "lower_mark_eV": -5.3, "upper_mark_eV": -1.9}, "O 2p": {"electrons_per_atom": 5.1, "centre_eV": -3.46, "lower_mark_eV": -5.8, "upper_mark_eV": -1.0}}, "shares_within_0.3_eV_of_the_valence_band_top_percent": {"Ag 4d": 48, "O 2p": 44, "the rest": 8}, "shares_within_0.3_eV_of_the_conduction_band_bottom_percent": {"Ag 4d": 29, "O 2p": 28, "the rest": 43}, "shares_of_the_highest_filled_state_percent": {"Ag 4d": 47, "O 2p": 44, "the rest": 9}, "shares_of_the_lowest_empty_state_percent": {"Ag 4d": 32, "O 2p": 27, "the rest": 41}}, "ground_state": {"method": "r²SCAN", "program": "our DFT code", "energy_above_hull_meV_per_atom": 0, "magnetic_order": "none"}, "notes_on_the_results": {"notes": ["The rest of the states lies in shells that aren't named, such as most elements' outer s, or in no orbital, as between the atoms. At the conduction-band bottom it is so large that the named shells are a poor description. Most metals' empty p shells aren't projected on, so their neighbours' counts and shares take in part of that weight."]}, "run_times": {"this_property": ["Our DFT code, r²SCAN single point with density of states (12 atoms, 5×5×5 k-mesh, 11×11×11 k-mesh for the density of states): 14 s on 16 vCPUs (AMD EPYC)."]}}